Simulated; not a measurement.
{"formula": "La5Ir2Pt2", "space_group": "Cmce", "property": "plasma frequency and Fermi velocity", "method": {"name": "r²SCAN", "program": "The DFT code and BoltzTraP2 26.3.1", "known_error": "In our tests on 28 metals, its plasma frequencies missed the measured ones by 13% in the median and were mostly too high, most of all in the magnets Fe and FeSn, at 1.7 and 2.6 times the measured."}, "notes": ["BoltzTraP2 interpolated the bands from 538 irreducible k-points. The sums over the Fermi surface are at 300 K, without spin–orbit coupling. The plasma frequency is Drude's, unscreened. All electrons are taken to have one mean free path λ, which isn't calculated. Correlations that make electrons heavier are left out."], "values": {"plasma_frequency_eV": 2.18, "rms_fermi_velocity_1e5_m_per_s": 3.06, "resistivity_times_mean_free_path_1e-16_ohm_m2": 34.2, "lowest_plasma_frequency_eV": 1.57, "highest_plasma_frequency_eV": 2.53, "resistivity_times_mean_free_path_along_best_axis_1e-16_ohm_m2": 27.3, "resistivity_times_mean_free_path_along_worst_axis_1e-16_ohm_m2": 58.9}, "structure": {"cell": {"a": 15.039, "b": 7.933, "c": 7.84}, "sites": [["La", "4a", 0, 0, 0], ["La", "16g", 0.134, 0.173, 0.3343], ["Ir", "8f", 0, 0.1304, 0.6292], ["Pt", "8d", 0.2037, 0, 0]], "relaxed_in": "r²SCAN", "starting_structure": "a calculated one from the Alexandria database"}, "ground_state": {"method": "r²SCAN", "program": "dft", "energy_above_hull_meV_per_atom": 38, "magnetic_order": "none"}, "notes_on_the_results": {"notes": ["The plasma frequency is 2.53 eV along c, 2.33 along b and 1.57 along a, with a root mean square of 2.18. On their own k-mesh, these sums have 0.50 states per eV and atom at the Fermi level.", "The resistivity times λ is 27.3 × 10⁻¹⁶ Ω m² along c, 29.3 along b and 58.9 along a, with a harmonic mean of 34.2."]}, "run_times": {"this_property": ["r²SCAN single point with band energies, 7 runs (18 atoms, 90 k-points): from 35 s (bands at 207 k-points) to 3.0 min (bands at 320 k-points) on 16 vCPUs, summing to 13 min.", "BoltzTraP2, band interpolation and Boltzmann transport, 4 runs (18 atoms): from 2 s (10 bands, 39 irreducible k-points) to 4 s (11 bands, 538 irreducible k-points) on 4 vCPUs (AMD EPYC), summing to 11 s.", "Together these used 3.4 vCPU-hours."]}}